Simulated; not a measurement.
{"formula": "SrPt4Ge12", "space_group": "Im-3", "property": "vacancy", "of": {"defect": "Sr vacancy", "charge": 0}, "method": {"name": "r²SCAN supercell, relaxed in a fixed cell", "program": "dft", "known_error": "In 25 pure metals the vacancy's energy was 0.3 eV from the measured one on average and up to 1.1 eV off; no alloy or metallic compound was checked, and of magnetic compounds only two oxides, whose O vacancies were 0.3 and 0.9 eV too high."}, "notes": ["It is in a supercell of 68 atoms that repeats every 12.3 Å.", "In the compound the chemical potential of Sr is at most its element's, and wherever it is lower, the vacancy costs less by as much.", "The values leave out spin–orbit coupling."], "caution": "Some of these results are doubtful; see the notes after them.", "values": {"formation_energy_with_its_atom_put_in_its_element_eV": 3.92, "the_same_with_no_atom_moved_eV": 4.25, "element_as": "fcc Sr (space group Fm-3m, ferromagnetic in r²SCAN, unlike the real metal; the moments lower that metal by about 8 meV per Sr atom)", "change_of_net_moment_muB": 0.0}, "structure": {"cell": {"a": 8.682}, "sites": [["Sr", "2a", 0, 0, 0], ["Pt", "8c", 0.25, 0.25, 0.25], ["Ge", "24g", 0, 0.1504, 0.3551]], "relaxed_in": "r²SCAN", "starting_structure": "a calculated one from the Materials Cloud three-dimensional crystals database, as copied in the data set Massive Atomic Diversity"}, "ground_state": {"method": "r²SCAN", "program": "dft", "energy_above_hull_meV_per_atom": 21, "magnetic_order": "none"}, "notes_on_the_results": {"notes": ["The energy with no atom moved is rough, since it adds the gain by relaxing as found on the relaxation's coarser k-points.", "Relaxing moves the nearest atoms: 12 Ge by 0.11 Å inwards; 8 Pt by 0.03 Å outwards.", "The final run's finer k-points raised the vacancy's energy by 0.13 eV, which is included. A learned potential (PET-OMat) gave DFT its first guess, and found no other low minimum by pushing the atoms around this vacancy."]}, "run_times": {"this_property": ["The learned potential PET-OMat, relaxations of a supercell with a vacancy (67 atoms, 1 defect position): 31 s on 16 vCPUs (Intel Xeon).", "r²SCAN relaxation in a fixed cell, 2 runs (16 k-points): 11 s (67 atoms, 5 steps) and 17 s (68 atoms, 4 steps) on 16 vCPUs (AMD EPYC).", "r²SCAN single point, 5 runs: from 17 s (67 atoms, 16 k-points) to 53 s (67 atoms, 5×5×5 k-mesh) on 16 vCPUs, summing to 2.9 min.", "r²SCAN single point (17 atoms, 4×4×4 k-mesh): 6 s on 4 vCPUs (AMD EPYC).", "Together these used 63 vCPU-minutes.", "Its runs, timed or not, include those on the perfect crystal, but not any shared ones behind its element's energy."]}}